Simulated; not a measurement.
{"title": "Diffusion of Bi through Al, by vacancies", "series": ["Bi in elemental metals, on the host's site", "Guests in Al, on the host's site"], "method": "Plane-wave PAW DFT in our DFT code, in a neutral periodic cell of the ideal crystal, of fixed size, at 0 K, with no zero-point energy or spin–orbit coupling. The learned potential PET-MAD-S 1.6 proposed starting structures, and gives none of the values. r²SCAN relaxed them with quicker settings: a 2×2×2 k-mesh, a smearing of 0.2 eV, coarser grids, larger cores for a host's late metals, and plane waves that fade out around 390 eV. r²SCAN's energies are single points at those structures, on a 9×9×9 mesh (interpolated from a coarser one) with that cutoff at 390 eV and a search for lower electronic and magnetic states, and are extrapolated from a smearing of 0.1 eV to none. PBEsol, RPBE and optB86b-vdW gave single points on the coarse mesh, with spin only where r²SCAN has moments and with those structures stretched to each one's own lattice, and take r²SCAN's correction for the mesh.", "search": "The potential found 3 forms and tried 19 paths between them. r²SCAN then made 4 relaxations, screened the saddles that could matter by single points, and made 4 climbing-image elastic bands, from bent starts. No saddle's vibrations were calculated. The search allows one vacancy, within 5.1 Å of the guest, and at most one host atom on a wrong site, so it leaves out clusters of vacancies. This is diffusion through the perfect lattice, while in a real film grain boundaries are often much faster.", "definitions": "The migration barrier is the highest saddle of the lowest path found on which the guest can travel without end, over the defect's lowest form. The pair has to travel as a whole, so the vacancy must also get round the guest, or leave it and come back. A binding energy is positive where the two attract. The activation energies are the highest saddle over the lone guest on its site, with and without the cost of making the vacancy, and hold at low temperature while few guests are paired. But where a vacancy costs less than the binding energy, most guests on these sites are paired in equilibrium, so the one with equilibrium vacancies counts from the pair, and equals the migration barrier. Clusters aren't allowed for. A guest that prefers another sort of site has to pay that difference too. A removed host atom joins the host. A relaxation volume is by how much the defect would swell a free crystal, and directions are on the conventional cell's three axes.", "known_errors": "Against measurements, the main method's activation energies were 7% off on average (0.23 eV, and at worst 32% too low, for Pt in Pt) for self-diffusion in 9 metals, and 6% off on average (0.22 eV, and at worst 17% too high, for Al in Zr) for 14 solutes in Ni, W, Ti and Zr. Differences between guests in one host were off by 0.28 eV, which is 74% of their mean size, and 10 of the 11 over 0.3 eV had the right sign. That misses our mark for the differences. The barrier wasn't checked apart from the other terms. In tests, a final mesh 1.6 times as dense moved 9 barriers by 0.01 eV on average (0.4% of their size, and 0.03 eV at most), and 21 vacancies' formation energies by 0.03 eV on average (1.4% of their size, and 0.13 eV at most). Cells of twice the size moved 14 barriers by 0.09 eV on average (3.0% of their size, and 0.39 eV at most), and 12 vacancies' formation energies by 0.07 eV on average (2.3% of their size, and 0.29 eV at most). VASP in our DFT code's place moved 7 barriers by 0.01 eV on average (0.3% of their size, and 0.02 eV at most), and 4 vacancies' formation energies by 0.01 eV on average (0.3% of their size, and 0.02 eV at most). The search can miss a lower path or form. Of 53 routes that a test searched again, twice as hard and with other potentials, 4 ended with a saddle or a resting form over 0.1 eV lower, and 2 with one that much higher, by up to 23% of the barrier. Binding energies are less sure in proportion. The denser mesh moved 7 of them by 0.03 eV on average (9% of their size, and 0.06 eV at most), and the larger cells moved 10 by 0.04 eV (10%, and 0.14 eV at most).", "host": {"name": "Al", "structure": "face-centred cubic", "space_group": "Fm-3m (225)", "r²SCAN lattice constants, Å": [3.995, 3.995, 3.995], "r²SCAN bulk modulus, GPa": 91, "supercell": "108 sites, at least 11.98 Å from their images"}, "values": {"migration barrier, eV": {"r²SCAN": 0.83, "PBEsol": 0.67, "RPBE": 0.64, "optB86b-vdW": 0.59}, "vacancy's formation energy, eV": {"r²SCAN": 0.73, "PBEsol": 0.69, "RPBE": 0.55, "optB86b-vdW": 0.52}, "activation energy with equilibrium vacancies, eV": {"r²SCAN": 1.03, "PBEsol": 0.91, "RPBE": 0.74, "optB86b-vdW": 0.66}, "binding energy of the lowest pair, eV": {"r²SCAN": 0.53, "PBEsol": 0.45, "RPBE": 0.45, "optB86b-vdW": 0.45}, "activation energy at a fixed concentration of vacancies, eV": {"r²SCAN": 0.3, "PBEsol": 0.22, "RPBE": 0.19, "optB86b-vdW": 0.14}, "r²SCAN binding energy of a pair 4.89 Å apart, partly with the quicker settings, eV": 0.05, "the path's highest hop that moves the guest": {"in which": "the guest moves 2.09 Å", "its top over the lowest pair, eV": {"r²SCAN": 0.26, "PBEsol": 0.24, "RPBE": 0.23, "optB86b-vdW": 0.21}}, "directions": "That barrier is for travel in all three dimensions.", "agreement": "r²SCAN, PBEsol, RPBE and optB86b-vdW put the migration barrier from 0.59 to 0.83 eV, a spread of 29% of r²SCAN's value."}, "rates": {"about": "Each is log₁₀ of a rate in s⁻¹, as ν exp(−E/kT) with that functional's energy. ν is 4.6 THz, the frequency in a sine-shaped well of the limiting hop's r²SCAN height, length and mass. That leaves out the entropy and the number of equivalent hops, which can add two or more decades, and an error of 0.1 eV is 0.75 decades at 400 °C.", "one pair's passages over the highest saddle": {"100 °C": {"r²SCAN": 1.4, "PBEsol": 3.7, "RPBE": 4.0, "optB86b-vdW": 4.7}, "400 °C": {"r²SCAN": 6.4, "PBEsol": 7.7, "RPBE": 7.9, "optB86b-vdW": 8.2}, "800 °C": {"r²SCAN": 8.8, "PBEsol": 9.5, "RPBE": 9.6, "optB86b-vdW": 9.9}}, "one guest atom's, with equilibrium vacancies": {"100 °C": {"r²SCAN": -1.3, "PBEsol": 0.3, "RPBE": 2.7, "optB86b-vdW": 3.7}, "400 °C": {"r²SCAN": 4.9, "PBEsol": 5.8, "RPBE": 7.2, "optB86b-vdW": 7.7}, "800 °C": {"r²SCAN": 7.8, "PBEsol": 8.4, "RPBE": 9.2, "optB86b-vdW": 9.5}}}, "the lowest form, in r²SCAN": {"form": "The guest is on a site of Al, 0.37 Å from its centre. Empty site: Al (2.5 Å from the guest).", "guest's nearest atoms' distances, Å": {"Al": [2.86, 2.86, 2.86, 2.86, 2.98, 2.98, 3.09, 3.09, 3.09, 3.09, 3.22]}, "guest's moment, μB": 0.0, "relaxation volume, Å³": 13.6, "atoms around the guest (x y z from it, Å)": "Al 1.87 2.14 -0.30; Al -0.30 2.14 1.87; Al 1.87 -2.14 -0.30; Al -0.30 -2.14 1.87; Al 1.83 0.00 -2.35; Al -2.35 0.00 1.83; Al -0.25 2.05 -2.30; Al -2.30 2.05 -0.25; Al -2.30 -2.05 -0.25; Al -0.25 -2.05 -2.30; Al -2.27 0.00 -2.27"}, "the highest saddle, in r²SCAN": {"on a hop in which": "an atom of Al moves 2.67 Å", "that atom's nearest atoms' distances, Å": {"Al": [2.58, 2.6, 2.6, 2.61, 3.03, 3.11, 3.12, 3.15]}, "guest's nearest atoms' distances, Å": {"Al": [2.87, 2.87, 2.88, 2.91, 2.98, 2.99, 3.06, 3.06, 3.07, 3.08, 3.15, 3.37]}, "guest's moment, μB": 0.0, "relaxation volume, Å³": 17.5, "atoms around the guest (x y z from it, Å)": "Al -0.27 -2.12 1.91; Al 1.91 -2.13 -0.26; Al 1.93 2.13 -0.20; Al -0.38 2.18 1.90; Al 1.88 0.02 -2.31; Al -2.33 0.01 1.87; Al -2.26 -2.05 -0.21; Al -0.21 -2.05 -2.26; Al -0.20 2.07 -2.26; Al -2.27 2.07 -0.22; Al -2.23 0.01 -2.23; Al 1.78 0.94 2.71"}, "path": {"about": "Energies here are r²SCAN's with the quicker settings, over form A, which is the lowest with the final ones. These hops can be repeated without end, and each round advances the guest by 1.41 Å along [1 1 0] on average.", "forms": {"A": {"energy, eV": 0.0, "form": "The guest is on a site of Al, 0.37 Å from its centre. Empty site: Al (2.5 Å from the guest)."}, "B": {"energy, eV": 0.48, "form": "The guest is on a site of Al, 0.01 Å from its centre. Empty site: Al (4.9 Å from the guest)."}}, "hops": [{"from": "A", "to": "B", "in which": "an atom of Al moves 2.67 Å", "top, eV": 0.85}, {"from": "B", "to": "A", "in which": "an atom of Al moves 2.67 Å", "top, eV": 0.85}, {"from": "A", "to": "A", "in which": "the guest moves 2.09 Å", "top, eV": 0.26}]}, "run_times": ["r²SCAN relaxation of the perfect supercell, in our DFT code (108 atoms): 19 s on 16 vCPUs (AMD EPYC).", "r²SCAN single points at the full cutoff, on the fine mesh with a search for lower electronic states, and on the coarse mesh, in our DFT code, 7 runs (107 to 108 atoms): 16 to 20 s each on one H100.", "single points in PBEsol, RPBE, optB86b-vdW, in our DFT code, 4 runs (107 to 108 atoms): 7 to 21 s each on one H100.", "relaxations of a reference crystal or molecule in each functional, in our DFT code, 4 runs (1 to 6 atoms): 5 to 50 s each on 8 vCPUs (AMD EPYC, Intel Xeon, Intel Xeon 6975P-C).", "a search for forms and paths with the learned potential PET-MAD-S 1.6, which only proposes structures (107 atoms): 216 s on 8 vCPUs (AMD EPYC).", "a stretch of the search for the lowest path, which is many r²SCAN relaxations and elastic bands, in our DFT code (107 atoms): 31 s on one H100.", "a search for single sites' forms with the learned potential PET-MAD-S 1.6, which only proposes structures, 2 runs (107 to 108 atoms): 79 to 176 s each on 4 vCPUs (AMD EPYC).", "r²SCAN relaxations of one site, in our DFT code, 2 runs (107 to 108 atoms): 16 to 32 s each on 8 vCPUs (AMD EPYC, AMD EPYC 9755)."]}